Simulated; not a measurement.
{"formula": "Sc4Ga3", "space_group": "R-3", "property": "orbital make-up of the electronic states", "method": {"name": "r²SCAN, with Löwdin's projections of the states", "program": "our DFT code", "known_error": "In our tests on 61 crystals, our DFT code and VASP agreed within 0.05 eV on a centre and 1 point on a share nine times in ten, but another choice of orbitals often changes a share by 10 to 60% of itself, and typically moves a centre by 0.1 eV, or by 0.3 for an early metal's d and 0.7 for a metal's p."}, "notes": ["Our DFT code projects the states on free atoms' orbitals, made orthogonal by Löwdin's method, and our own script averages over energy, so counts and shares are approximate.", "A shell's centre is the mean energy of the middle 80% of its filled states, over all its element's atoms, and its marks are the means around their 10% and 90% points. Its count includes its share of the bonds, so a formally empty shell has one too.", "Energies are from the Fermi level, and states are counted down to −17 eV. A shell may have gaps between its marks, so its centre is a mean and needn't be a level. Weight in a distant band can pull a mark far out, and the centre too.", "Densities of states are of both spins, and are converged to about 5%, except beside narrow peaks and in dips. Those at the Fermi level are averaged over about 0.1 eV, so beside a steep edge they take in its tail.", "The rest of the states lies in shells that aren't named, such as most elements' outer s, or in no orbital, as between the atoms. Most metals' empty p shells aren't projected on, so their neighbours' counts and shares take in part of that weight.", "The d shell of Sc is wide enough to take in part of the neighbours' states, so its weight in the filled states and at the Fermi level can be too high.", "The remaining notes are on the crystal's structure and ground state.", "r²SCAN can give a metal moments that are too large, or that the real one lacks, and can choose the wrong order."], "structure": {"cell": {"a": 12.64, "c": 5.907}, "sites": [["Sc", "3a", 0, 0, 0], ["Sc", "3b", 0, 0, 0.5], ["Sc", "18f", 0.0526, 0.2521, 0.1791], ["Ga", "18f", 0.0487, 0.2241, 0.7001]], "relaxed_in": "r²SCAN", "starting_structure": "a calculated one from the Alexandria database"}, "values": {"filled_shells": {"Sc 3d": {"electrons_per_atom": 1.9, "centre_eV": -1.52, "lower_mark_eV": -5.0, "upper_mark_eV": -0.2}, "Ga 4s": {"electrons_per_atom": 1.2, "centre_eV": -6.47, "lower_mark_eV": -7.9, "upper_mark_eV": -3.9}, "Ga 4p": {"electrons_per_atom": 2.5, "centre_eV": -2.13, "lower_mark_eV": -5.1, "upper_mark_eV": -0.6}}, "states_at_the_fermi_level_per_eV_per_atom": 0.72, "mean_states_per_eV_per_atom_in_ranges_from_the_fermi_level": {"−1.5 to 0 eV": 0.66, "−0.3 to 0 eV": 0.79, "0 to 0.3 eV": 0.58, "0 to 1.5 eV": 0.88}, "shares_at_the_fermi_level_percent": {"Sc 3d": 79, "Ga 4p": 16, "Ga 4s": 1, "the rest": 5}, "states_at_the_fermi_level_per_eV_per_atom_of_its_element": {"Sc 3d": 0.99, "Ga 4s": 0.017, "Ga 4p": 0.26}}, "ground_state": {"method": "r²SCAN", "program": "our DFT code", "energy_above_hull_meV_per_atom": 76, "magnetic_order": "antiferromagnetic"}, "notes_on_the_results": {"notes": ["Within 1.5 eV of the Fermi level the density of states, per eV and atom and averaged over about 0.1 eV, is highest (1.24) at +1.05 eV. Within 1.5 eV of the Fermi level it is lowest (0.45) at +0.25 eV."]}, "run_times": {"this_property": ["Our DFT code, r²SCAN single point with density of states (28 atoms, 5×5×5 k-mesh, 8×8×8 k-mesh for the density of states, spin-polarised): 3.3 min on 16 vCPUs (AMD EPYC)."]}}